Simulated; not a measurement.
{"formula": "TaNb6Pd", "space_group": "I4/mmm", "property": "plasma frequency and Fermi velocity", "method": {"name": "r²SCAN", "program": "The DFT code and BoltzTraP2 26.3.1", "known_error": "In our tests on 28 metals, its plasma frequencies missed the measured ones by 13% in the median and were mostly too high, most of all in the magnets Fe and FeSn, at 1.7 and 2.6 times the measured."}, "notes": ["BoltzTraP2 interpolated the bands from 338 irreducible k-points. The sums over the Fermi surface are at 300 K, without spin–orbit coupling. The plasma frequency is Drude's, unscreened. All electrons are taken to have one mean free path λ, which isn't calculated. Correlations that make electrons heavier are left out."], "structure": {"cell": {"a": 4.64, "c": 13.084}, "sites": [["Ta", "2a", 0, 0, 0], ["Nb", "4e", 0, 0, 0.2449], ["Nb", "8g", 0, 0.5, 0.1259], ["Pd", "2b", 0, 0, 0.5]], "relaxed_in": "r²SCAN", "starting_structure": "a calculated one from the Alexandria database"}, "values": {"plasma_frequency_eV": 4.71, "rms_fermi_velocity_1e5_m_per_s": 4.43, "resistivity_times_mean_free_path_1e-16_ohm_m2": 10.6, "lowest_plasma_frequency_eV": 3.81, "highest_plasma_frequency_eV": 5.11, "resistivity_times_mean_free_path_along_best_axis_1e-16_ohm_m2": 9.02, "resistivity_times_mean_free_path_along_worst_axis_1e-16_ohm_m2": 16.6}, "ground_state": {"method": "r²SCAN", "program": "dft", "energy_above_hull_meV_per_atom": 50, "magnetic_order": "none"}, "notes_on_the_results": {"notes": ["The plasma frequency is 5.11 eV in the ab plane and 3.81 along c, with a root mean square of 4.71. On their own k-mesh, these sums have 0.76 states per eV and atom at the Fermi level.", "The resistivity times λ is 9.02 × 10⁻¹⁶ Ω m² in the ab plane and 16.6 along c, with a harmonic mean of 10.6."]}, "run_times": {"this_property": ["r²SCAN single point with band energies, 2 runs (8 atoms, 288 k-points): 14 s (bands at 60 k-points) and 14 s (bands at 153 k-points) on 4 vCPUs (AMD EPYC).", "r²SCAN single point with band energies, 3 runs (8 atoms, 288 k-points): from 10 s (bands at 338 k-points) to 12 s (bands at 320 k-points) on 16 vCPUs (AMD EPYC), summing to 34 s.", "BoltzTraP2, band interpolation and Boltzmann transport, 3 runs (8 atoms): from 5 s (7 bands, 60 irreducible k-points) to 6 s (8 bands, 338 irreducible k-points) on 4 vCPUs (Intel Xeon), summing to 17 s.", "Together these used 12 vCPU-minutes."]}}